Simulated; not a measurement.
{"formula": "KRu(SO4)2", "space_group": "C2/m", "property": "relaxed structure and formation energy", "method": {"name": "r²SCAN", "program": "dft", "known_error": "On oxides and halides in our tests, it missed measured formation enthalpies by 0.07 eV per atom and volumes by 1% on average. Its competing phases and elements may have used any of our builds. Put on one zero, their energies agreed within 0.13 meV per atom in nine of ten, but about one magnetic run in fifty ended in another state."}, "notes": ["A learned potential took the relaxation's first steps, and DFT finished it. No distortion of lower symmetry was looked for, except any that an order of spins or orbitals brings, so the crystal may be unstable against one.", "The hull is built from a list of measured and predicted phases of these elements, in the same method. Most of those were relaxed by a learned potential and then loosely by DFT, which in a few left the potential's cell as it was.", "In our tests the cohesive energies of 22 transition metals missed by 0.4 eV per atom on average, and a compound carries its elements' errors in proportion.", "A label such as O1 counts that element's sites, in the structure's order.", "The formation energy is relative to bcc K, hcp Ru, orthorhombic S₈ and O₂ molecules.", "Its gap is called direct or indirect in the zone of the magnetic cell, which is twice as large as the crystal's primitive cell and folds its bands.", "The calculation leaves out spin–orbit coupling, which is strong on Ru, and can change or remove the moments, and with them the order and any gap.", "r²SCAN can choose the wrong magnetic order, or give one to a crystal that really has none."], "caution": "Some of these results are doubtful; see the notes after them.", "values": {"formation_energy_eV_per_atom": -1.498, "energy_above_hull_meV_per_atom": 0, "cohesive_energy_eV_per_atom": 4.48, "band_gap_eV": 0.78, "gap_is_direct": true, "least_direct_gap_eV": 0.78, "density_g_per_cm3": 3.35, "volume_Å3_per_atom": 13.71, "magnetic_order": "antiferromagnetic", "kind_of_order_is_decided_in_this_method": true, "net_moment_μB_per_formula_unit": 0.0, "dimensions_of_bonding": 3, "is_polar": false, "nearest_neighbours_Å": {"S–O": 1.44, "Ru–O": 2.03, "K–O": 2.82}, "neighbours": {"K": "10 O (6 at 2.82 and 4 at 3.15 Å)", "Ru": "6 O (4 at 2.03 and 2 at 2.06 Å) [RuO₆ octahedron, angles 86 to 94°]", "S": "4 O (1 at 1.44, 1 at 1.47 and 2 at 1.51 Å)", "O1": "1 S at 1.47 Å and 1 Ru at 2.06 Å (S–O–Ru 138°)", "O2": "1 S at 1.44 Å and 3 K (1 at 2.82 and 2 at 3.15 Å)", "O3": "1 S at 1.51 Å, 1 Ru at 2.03 Å (S–O–Ru 131°) and 1 K at 2.82 Å"}, "shortest_distances_of_other_pairs_Å": {"K–Ru": 3.93}, "lowest_mixture_of_other_formulas": [{"formula": "RuO(SO4)", "space_group": "C2/c", "share_of_atoms": 0.51, "formation_energy_eV_per_atom": -1.216, "structure_is_from": "our own calculations"}, {"formula": "K2S2O7", "space_group": "C2/c", "share_of_atoms": 0.458, "formation_energy_eV_per_atom": -1.808, "structure_is_from": "the Materials Project"}, {"formula": "RuO2", "space_group": "P4_2/mnm", "share_of_atoms": 0.016, "formation_energy_eV_per_atom": -1.193, "structure_is_from": "the Materials Project"}, {"formula": "RuS2", "space_group": "Pa-3", "share_of_atoms": 0.016, "formation_energy_eV_per_atom": -0.703, "structure_is_from": "the Materials Project"}], "energy_above_that_mixture_meV_per_atom": -19}, "structure": {"cell": {"a": 8.097, "b": 5.183, "c": 7.868, "beta": 94.77}, "sites": [["K", "2a", 0, 0, 0], ["Ru", "2c", 0, 0, 0.5], ["S", "4i", 0.376, 0, 0.6984], ["O", "4i", 0.254, 0, 0.5496], ["O", "4i", 0.3112, 0, 0.864], ["O", "8j", 0.0125, 0.2678, 0.3129]], "relaxed_in": "r²SCAN", "before_relaxation": {"source": "a calculated one from the Alexandria database", "space_group": "C2/m", "cell": {"a": 8.282, "b": 5.232, "c": 8.022, "beta": 94.42}, "sites": [["K", "2a", 0, 0, 0], ["Ru", "2c", 0, 0, 0.5], ["S", "4i", 0.3693, 0, 0.6975], ["O", "4i", 0.2477, 0, 0.5517], ["O", "4i", 0.3071, 0, 0.8622], ["O", "8j", 0.0223, 0.2671, 0.3148]]}}, "notes_on_the_results": {"notes": ["Through its 6 O, Ru shares corners with 6 S. Through its 4 O, S shares corners with 3 Ru. That count leaves out K.", "Another structure of this formula, one from our own calculations in space group R-3, lies 4 meV per atom below the crystal, which counts as a tie, and its volume is about 5% smaller.", "Without a U, the gap in r²SCAN of a compound with moments on an open d shell can be several times too narrow."]}, "run_times": {"relaxation_and_ground_state": ["The learned potential PET-MAD, first guess at the structure, which DFT may not use (12 atoms): 14 s on 4 vCPUs (Intel Xeon).", "r²SCAN single point, 5 runs (12 atoms): from 10 s (108 k-points, light settings) to 20 s (120 k-points, spin-polarised, light settings) on 4 vCPUs (Intel Xeon), summing to 84 s.", "r²SCAN single point, 7 runs (spin-polarised): from 9 s (24 atoms, 60 k-points, light settings) to 24 s (24 atoms, 128 k-points) on 16 vCPUs (Intel Xeon), summing to 1.7 min.", "r²SCAN relaxation, 2 runs (spin-polarised, 6 steps): 15 s (12 atoms, 108 k-points) and 35 s (24 atoms, 54 k-points) on 16 vCPUs (Intel Xeon).", "r²SCAN single point with band energies, 2 runs (24 atoms, 128 k-points, spin-polarised): 43 s (bands at 59 k-points) and 53 s (bands at 214 k-points) on 16 vCPUs (Intel Xeon).", "Together these used 72 vCPU-minutes."]}}